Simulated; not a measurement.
{"material": "amorphous Si₆₅B₂₉Y₆ oxynitride with 38% N", "nominal_atomic_percent": {"B": 11.45, "N": 23.0, "O": 37.53, "Si": 25.66, "Y": 2.37}, "how_its_cells_were_made": "The learned potential PET-MAD-S 1.6 cooled 6 melts of about 100 atoms (starting temperature 3700 to 4100 K) at 100 to 110 K/ps, with its pressure corrected to DFT's, to 45% of their starting temperature, and then to 300 K in a few ps. VASP, in r²SCAN+rVV10 without spin, then relaxed each glass's atoms and volume at 0 K. Springs kept the hot anions from pairing. So fast a quench leaves more disorder than a real glass has, and the composition may really crystallise or unmix.", "cell": "Number 3 of 6. One cell's values scatter about the glass's.", "atoms_in_the_cell": {"B": 11, "N": 23, "O": 37, "Si": 26, "Y": 2}, "structure": {"method": "A learned potential's quench, last relaxed in r²SCAN+rVV10 by our DFT code.", "cubic_cell_side_angstrom": 10.709, "positions_angstrom": {"B": [[6.7, 3.33, 0.37], [4.98, 4.51, 1.8], [2.2, 7.63, 9.67], [9.91, 0.02, 8.46], [2.72, 10.14, 3.03], [1.21, 9.41, 8.09], [9.62, 4.41, 4.29], [3.47, 5.42, 6.96], [1.86, 0.77, 0.94], [10.04, 4.15, 6.16], [2.6, 5.24, 10.43]], "N": [[7.74, 2.84, 1.03], [4.03, 2.64, 5.62], [5.62, 7.76, 4.33], [2.36, 2.4, 8.11], [5.7, 5.89, 9.27], [4.31, 5.72, 2.4], [1.62, 9.12, 2.73], [1.88, 6.46, 3.69], [6.03, 0.57, 8.19], [2.39, 4.81, 6.24], [10.62, 5.05, 5.14], [9.18, 4.5, 2.89], [10.52, 1.31, 8.21], [2.02, 4.01, 3.39], [3.41, 4.08, 10.04], [1.69, 10.37, 7.08], [8.15, 6.36, 0.68], [8.98, 7.45, 2.72], [9.11, 3.49, 5.29], [5.93, 2.82, 9.93], [5.9, 4.75, 0.67], [6.84, 9.27, 6.39], [7.82, 1.06, 6.06]], "O": [[10.7, 8.18, 4.72], [1.83, 2.04, 0.3], [2.37, 8.18, 0.2], [9.92, 2.07, 2.4], [6.82, 5.69, 3.09], [10.59, 8.1, 0.7], [8.57, 9.7, 4.33], [4.66, 3.28, 2.17], [1.39, 2.16, 5.93], [1.14, 10.46, 0.44], [8.23, 9.12, 0.4], [2.67, 0.09, 4.4], [6.5, 9.25, 2.24], [4.49, 4.47, 7.36], [8.2, 2.49, 8.34], [6.62, 3.43, 6.08], [8.25, 7.27, 5.23], [1.99, 5.26, 1.0], [2.47, 8.46, 5.29], [3.77, 6.68, 7.3], [2.58, 0.65, 2.1], [4.02, 9.58, 2.84], [10.28, 3.97, 7.47], [3.9, 1.2, 9.92], [7.46, 2.33, 3.7], [8.57, 10.6, 8.49], [1.93, 8.34, 8.54], [2.42, 6.26, 9.56], [4.25, 10.06, 6.47], [6.03, 10.57, 4.29], [6.34, 6.66, 6.82], [10.25, 3.45, 9.99], [5.25, 8.52, 8.38], [10.67, 9.59, 8.61], [5.95, 7.86, 0.21], [6.03, 10.68, 0.06], [5.04, 5.15, 4.9]], "Si": [[5.25, 6.93, 7.99], [6.63, 9.29, 0.65], [7.38, 10.39, 5.2], [7.73, 2.57, 5.28], [9.79, 2.86, 8.59], [5.55, 9.8, 7.4], [1.54, 5.08, 4.73], [5.38, 6.17, 3.69], [5.11, 3.87, 5.92], [2.63, 5.41, 2.57], [2.87, 2.45, 9.73], [8.46, 2.78, 2.48], [2.67, 3.08, 6.53], [5.52, 1.14, 9.73], [1.47, 8.05, 4.06], [5.46, 9.28, 3.45], [9.03, 7.86, 1.05], [2.79, 9.94, 5.82], [6.76, 7.72, 5.69], [8.27, 5.9, 2.4], [9.17, 8.18, 4.24], [1.22, 8.94, 1.08], [7.65, 1.05, 7.78], [5.1, 4.34, 9.79], [1.26, 1.29, 7.34], [6.51, 6.33, 0.05]], "Y": [[3.4, 2.22, 3.55], [0.21, 3.53, 1.28]]}}, "density": {"method": "The volume that VASP's r²SCAN+rVV10 gave after the learned potential's quench.", "known_error": "It was 4% from the measured density (root mean square) in 45 oxide glasses and dense films.", "g_per_cm3": 2.62}, "thermal_conductivity": {"method": "Calculated by the harmonic theory of Allen and Feldman, in r²SCAN+rVV10 without spin, by our plane-wave PAW DFT code. That relaxed the cell's atoms again at its volume, to 0.003 eV/Å, and found its force constants by perturbation theory, at 500 eV and Γ. They were interpolated to 4×4×4 wavevectors, with the long-ranged forces of the Born charges. A mode's diffusivity sums its couplings to the others by the heat flux, and we gave that sum's delta function a Gaussian's standard deviation of 1.8 meV, which is four spacings of the lower half of the modes. The modes have Bose–Einstein statistics, and the structure is frozen at every temperature. Anharmonicity, the long free paths of sound waves, any electrons' heat and a film's interfaces are left out.", "known_error": "It usually reads low, and it failed its check on films. For about 55 bulk oxide glasses at room temperature, it gave a median 0.8 of the measured value, and 0.65 to 1.1 for eight in ten. About a quarter of those were measured as diffusivities, which we multiplied by our own heat capacities. For 19 oxide and nitride films the median was 0.8 too, but that range was 0.5 to 1.6, and it predicted the changes between one laboratory's films no better than assuming none. In–Zn and In–Ga–Zn oxides read 0.45 to 0.75, and no oxide of Hf or Zr could be checked. Other temperatures are nearly unchecked, and the cold values can be much lower still, as Si₃N₄'s was at 100 K.", "at_300_k_w_per_m_k": 0.89, "along_x_y_and_z_at_300_k_w_per_m_k": [0.848, 0.911, 0.91], "by_temperature_w_per_m_k": {"100 K": 0.375, "150 K": 0.558, "200 K": 0.698, "250 K": 0.806, "300 K": 0.89, "400 K": 1.01, "500 K": 1.08, "600 K": 1.13}}, "dielectric_response": {"method": "Perturbation theory in r²SCAN+rVV10 by our DFT code, on a shifted 2×2×2 mesh, with the ions' part from the harmonic modes at Γ. One soft mode can dominate that part in a cell.", "known_error": "These weren't themselves checked against measurements. In 356 oxide cells both constants were a median 2% above those of a method in VASP, whose static constant erred by about 25% against measured oxides. That one was 1.6 to 1.8 times too high for five of nine films with much La or Zr, and only 0.4 to 0.6 of the four highest measured constants, those of Nb₂O₅, SrTa₂O₆, LaLuO₃ and a bismuth borate.", "electronic_dielectric_constant": 2.85, "static_dielectric_constant": 5.6, "mean_born_charges_e": {"B": 2.19, "N": -2.1, "O": -1.78, "Si": 3.2, "Y": 3.53}}, "run_times": ["r²SCAN+rVV10 relaxation, perturbation theory with a field and Allen–Feldman sums in our DFT code (99 atoms): 400 s on 16 vCPUs (AMD EPYC)."]}